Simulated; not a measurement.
{"series": "Capture at the (+1/0) level of H_i in wurtzite ZnO, alone and with a neighbouring defect", "what_changes": "the neighbour", "about": "These values are gathered from the members' own records, and the series may have further members that aren't given here. A pair of members is compared in the methods that have both. The methods disagree on it if two put it in opposite orders, each by more than any stated margin, and it's otherwise too close to tell if one is within that margin. Signs are counted likewise. A percentage is null where the mean size is within the margin. Agreement between methods doesn't show that they're right.", "quantities": [{"quantity": "the level above the valence band, in eV", "methods_and_checks": ["DFT, in supercells of 120 to 224 sites, with the screened hybrid HSE06, r²SCAN with 1/ε∞ of exact exchange (DD-r²SCAN), the middle-range hybrid HISS and plain r²SCAN. Each has its own band edges and its own curves, along the line between the two charges' minima. A small v is a vacancy. HSE06's levels passed their lab check, missing 55 measured ones, mostly in Si, Ge and GaN, by 0.13 eV on average (10% of the gap), while HISS's and r²SCAN's failed it. HSE06's differences within a host missed by 0.14 eV, nearly their own mean size, its only three in oxides were about 0.4 eV too shallow, and no gate oxide or silicon nitride was checked."], "members": [{"member": "v_Zn–H_i", "note": "Its own record has further notes.", "HSE06": 0.25, "DD-r²SCAN": 0.76, "HISS": 0.76}, {"member": "F_O–H_i", "note": "+1 is never the stable charge. Its own record has further notes.", "HSE06": 1.18, "r²SCAN": 0.35}, {"member": "Cu_Zn–H_i", "HSE06": 1.73, "DD-r²SCAN": 2.31, "r²SCAN": 0.79}, {"member": "Ag_Zn–H_i", "note": "Its own record has further notes. It's outside the gap in r²SCAN.", "HSE06": 0.59, "DD-r²SCAN": 0.95, "HISS": 0.9, "r²SCAN": -0.02}], "agreement": {"margin": 0.03, "all methods": {"on_each_member's_sign": {"agree": 3, "disagree": 0, "too_close_to_tell": 1}, "on_each_pair's_order": {"agree": 5, "disagree": 0}}, "DD-r²SCAN against HSE06": {"on_each_member's_sign": {"agree": 3, "disagree": 0}, "on_each_pair's_order": {"agree": 3, "disagree": 0}, "mean_difference": 0.483, "mean_absolute_difference_as_percent_of_the_mean_size": 56.4, "mean_absolute_difference_in_changes_between_members_as_percent_of_their_mean_size": 14.9}, "r²SCAN against HSE06": {"on_each_member's_sign": {"agree": 2, "disagree": 0, "too_close_to_tell": 1}, "on_each_pair's_order": {"agree": 3, "disagree": 0}, "mean_difference": -0.793, "mean_absolute_difference_as_percent_of_the_mean_size": 68.0, "mean_absolute_difference_in_changes_between_members_as_percent_of_their_mean_size": 28.9}, "HISS against HSE06": {"on_each_member's_sign": {"agree": 2, "disagree": 0}, "on_each_pair's_order": {"agree": 1, "disagree": 0}, "mean_difference": 0.41, "mean_absolute_difference_as_percent_of_the_mean_size": 97.6, "mean_absolute_difference_in_changes_between_members_as_percent_of_their_mean_size": 58.8}}}, {"quantity": "the mean of the two charges' relaxation energies, in eV", "methods_and_checks": ["DFT, in supercells of 120 to 224 sites, with the screened hybrid HSE06, r²SCAN with 1/ε∞ of exact exchange (DD-r²SCAN), the middle-range hybrid HISS and plain r²SCAN. Each has its own band edges and its own curves, along the line between the two charges' minima. A small v is a vacancy. These missed their lab check: 20 in HSE06, mostly in GaN, were too large by 0.17 eV on average (53% of their mean), as an offset and not a factor, though changes within a host were good to 28%."], "members": [{"member": "v_Zn–H_i", "note": "Its own record has further notes. HSE06's rests on an extended curve.", "HSE06": 0.72, "DD-r²SCAN": 0.87, "HISS": 1.04}, {"member": "F_O–H_i", "note": "+1 is never the stable charge. Its own record has further notes. r²SCAN's rests on an extended curve.", "HSE06": 1.13, "r²SCAN": 0.74}, {"member": "Cu_Zn–H_i", "HSE06": 0.93, "DD-r²SCAN": 0.98, "r²SCAN": 0.71}, {"member": "Ag_Zn–H_i", "note": "Its own record has further notes. r²SCAN's rests on an extended curve.", "HSE06": 0.79, "DD-r²SCAN": 0.83, "HISS": 0.95, "r²SCAN": 0.53}], "agreement": {"margin": 0.03, "all methods": {"on_each_member's_sign": {"agree": 4, "disagree": 0}, "on_each_pair's_order": {"agree": 3, "disagree": 1, "too_close_to_tell": 1}}, "DD-r²SCAN against HSE06": {"on_each_member's_sign": {"agree": 3, "disagree": 0}, "on_each_pair's_order": {"agree": 2, "disagree": 1}, "mean_difference": 0.08, "mean_absolute_difference_as_percent_of_the_mean_size": 9.8, "mean_absolute_difference_in_changes_between_members_as_percent_of_their_mean_size": 52.4}, "r²SCAN against HSE06": {"on_each_member's_sign": {"agree": 3, "disagree": 0}, "on_each_pair's_order": {"agree": 2, "disagree": 0, "too_close_to_tell": 1}, "mean_difference": -0.29, "mean_absolute_difference_as_percent_of_the_mean_size": 30.5, "mean_absolute_difference_in_changes_between_members_as_percent_of_their_mean_size": 50.0}, "HISS against HSE06": {"on_each_member's_sign": {"agree": 2, "disagree": 0}, "on_each_pair's_order": {"agree": 0, "disagree": 1}, "mean_difference": 0.24, "mean_absolute_difference_as_percent_of_the_mean_size": 31.8, "mean_absolute_difference_in_changes_between_members_as_percent_of_their_mean_size": 228.6}}}, {"quantity": "the classical barrier to capturing an electron, in eV, where the level is in the gap and the curves give one under 2.5", "methods_and_checks": ["DFT, in supercells of 120 to 224 sites, with the screened hybrid HSE06, r²SCAN with 1/ε∞ of exact exchange (DD-r²SCAN), the middle-range hybrid HISS and plain r²SCAN. Each has its own band edges and its own curves, along the line between the two charges' minima. A small v is a vacancy. These missed their lab check: half of 16 in HSE06 were 0.12 to 2.3 eV where the measured activation energy is under 0.09, so a high one doesn't show that the real capture is slow."], "members": [{"member": "v_Zn–H_i", "note": "Its own record has further notes. HSE06's is 0.8 to 1.3, by where the extension begins. DD-r²SCAN's and HISS's rest on an extended curve. In HSE06 the range of the electron's barrier includes an extension from a point at which two orbitals seem to mix, which tends to be too high."}, {"member": "F_O–H_i", "note": "+1 is never the stable charge. Its own record has further notes.", "HSE06": 0.01, "r²SCAN": 0.01}, {"member": "Cu_Zn–H_i", "HSE06": 0.0, "DD-r²SCAN": 0.01, "r²SCAN": 0.02}, {"member": "Ag_Zn–H_i", "note": "Its own record has further notes."}]}, {"quantity": "the classical barrier to capturing a hole, in eV, where the level is in the gap and the curves give one under 2.5", "methods_and_checks": ["DFT, in supercells of 120 to 224 sites, with the screened hybrid HSE06, r²SCAN with 1/ε∞ of exact exchange (DD-r²SCAN), the middle-range hybrid HISS and plain r²SCAN. Each has its own band edges and its own curves, along the line between the two charges' minima. A small v is a vacancy. These missed their lab check: half of 16 in HSE06 were 0.12 to 2.3 eV where the measured activation energy is under 0.09, so a high one doesn't show that the real capture is slow."], "members": [{"member": "v_Zn–H_i", "note": "Its own record has further notes. HSE06's and DD-r²SCAN's rest on an extended curve.", "HSE06": 0.07, "DD-r²SCAN": 0.0, "HISS": 0.01}, {"member": "F_O–H_i", "note": "+1 is never the stable charge. Its own record has further notes. HSE06's rests on an extended curve.", "HSE06": 0.0, "r²SCAN": 0.06}, {"member": "Cu_Zn–H_i", "r²SCAN": 0.0}, {"member": "Ag_Zn–H_i", "note": "Its own record has further notes. HSE06's, DD-r²SCAN's and HISS's rest on an extended curve.", "HSE06": 0.02, "DD-r²SCAN": 0.0, "HISS": 0.0}]}]}